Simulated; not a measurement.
{"formula": "Sr11Zn4In9", "space_group": "Cmmm", "property": "relaxed structure and formation energy", "method": {"name": "r²SCAN", "program": "dft", "known_error": "On alloys and other crystals with few anions or none in our tests, it missed measured formation enthalpies by 0.05 eV per atom and volumes by 1.5% on average. Its competing phases and elements may have used any of our builds. Put on one zero, their energies agreed within 0.13 meV per atom in nine of ten, but about one magnetic run in fifty ended in another state."}, "notes": ["A learned potential took the relaxation's first steps, and DFT finished it. No distortion of lower symmetry was looked for, except any that an order of spins or orbitals brings, so the crystal may be unstable against one.", "The hull is built from a list of measured and predicted phases of these elements, in the same method. Most of those were relaxed by a learned potential and then loosely by DFT, which in a few left the potential's cell as it was.", "The states at the Fermi level are averaged over about 0.1 eV.", "A label such as Sr1 counts that element's sites, in the structure's order.", "The formation energy is relative to fcc Sr (ferromagnetic in r²SCAN, unlike the real metal; the moments lower that metal by about 8 meV per Sr atom), hcp Zn and tetragonal In.", "Our list of phases has no other structure of this formula, so none was compared."], "values": {"formation_energy_eV_per_atom": -0.436, "energy_above_hull_meV_per_atom": 49, "cohesive_energy_eV_per_atom": 2.4, "band_gap_eV": 0.0, "states_at_fermi_level_per_eV_per_atom": 0.48, "unenhanced_sommerfeld_coefficient_mJ_per_K2_per_mol_of_atoms": 1.14, "density_g_per_cm3": 5.08, "volume_Å3_per_atom": 30.77, "magnetic_order": "none", "dimensions_of_bonding": 3, "is_polar": false, "nearest_neighbours_Å": {"Zn–In": 3.07, "Sr–Zn": 3.14, "Sr–In": 3.45}, "neighbours": {"Sr1": "8 In at 3.50 Å and 4 Sr (2 at 3.86 and 2 at 4.01 Å) [cuboctahedron]", "Sr2 and Sr4": "4 Zn at 3.19 to 3.21 Å and 6 In at 3.53 to 3.62 Å", "Sr3": "8 In (4 at 3.58 and 4 at 3.83 Å) and 5 Sr (2 at 3.68, 1 at 3.86 and 2 at 4.01 Å)", "Sr5": "2 Zn at 3.14 Å (79° apart), 6 In (2 at 3.45, 2 at 3.53 and 2 at 3.69 Å) and 4 Sr (1 at 3.56, 1 at 3.68 and 2 at 4.01 Å)", "Zn": "3 In (1 at 3.07, 1 at 3.14 and 1 at 3.44 Å) and 6 Sr (2 at 3.14, 2 at 3.19 and 2 at 3.21 Å)", "In1": "4 Zn at 3.44 Å and 8 Sr (4 at 3.54 and 4 at 3.62 Å)", "In2 and In3": "1 Zn at 3.07 to 3.14 Å, 1 In at 3.10 to 3.23 Å and 8 Sr at 3.45 to 3.83 Å"}, "lowest_mixture_of_other_formulas": [{"formula": "SrIn", "space_group": "Fdd2", "share_of_atoms": 0.75, "formation_energy_eV_per_atom": -0.564, "structure_is_from": "the Materials Project"}, {"formula": "SrZn2", "space_group": "Imma", "share_of_atoms": 0.25, "formation_energy_eV_per_atom": -0.246, "structure_is_from": "the Materials Project"}], "energy_above_that_mixture_meV_per_atom": 49}, "structure": {"cell": {"a": 15.689, "b": 23.501, "c": 4.006}, "sites": [["Sr", "2a", 0, 0, 0], ["Sr", "4g", 0.3077, 0, 0], ["Sr", "4i", 0, 0.164, 0], ["Sr", "4i", 0, 0.3759, 0], ["Sr", "8p", 0.2339, 0.1749, 0], ["Zn", "8q", 0.1553, 0.3964, 0.5], ["In", "2c", 0.5, 0, 0.5], ["In", "8q", 0.0989, 0.2715, 0.5], ["In", "8q", 0.1514, 0.0687, 0.5]], "relaxed_in": "r²SCAN", "before_relaxation": {"source": "a calculated one from the Alexandria database", "space_group": "Cmmm", "cell": {"a": 15.775, "b": 23.581, "c": 4.048}, "sites": [["Sr", "2a", 0, 0, 0], ["Sr", "4g", 0.3047, 0, 0], ["Sr", "4i", 0, 0.1638, 0], ["Sr", "4i", 0, 0.3738, 0], ["Sr", "8p", 0.235, 0.1742, 0], ["Zn", "8q", 0.1537, 0.3976, 0.5], ["In", "2c", 0.5, 0, 0.5], ["In", "8q", 0.0998, 0.2699, 0.5], ["In", "8q", 0.1487, 0.0688, 0.5]]}}, "notes_on_the_results": {"notes": ["No moments survive from a start with parallel spins."]}, "run_times": {"relaxation_and_ground_state": ["The learned potential PET-MAD, first guess at the structure, which DFT may not use (24 atoms): 13 s on 4 vCPUs (Intel Xeon).", "r²SCAN single point (24 atoms, 18 k-points, spin-polarised): 74 s on 4 vCPUs (Intel Xeon).", "r²SCAN single point, 3 runs (24 atoms): from 12 s (56 k-points, light settings) to 41 s (144 k-points) on 16 vCPUs (Intel Xeon), summing to 84 s.", "r²SCAN relaxation (24 atoms, 56 k-points, 5 steps): 29 s on 16 vCPUs (Intel Xeon).", "r²SCAN single point with band energies (24 atoms, 64 k-points, bands at 75 k-points): 69 s on 16 vCPUs (Intel Xeon).", "Together these used 54 vCPU-minutes."]}}